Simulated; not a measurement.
{"formula": "Ta6Mo5Mn", "space_group": "Immm", "property": "surface energy and work function", "of": {"face": "(1 0 1)", "terminations": ["MoMn, with 2 Ta at 0.72 Å beneath it as cut", "2 Ta, with 2 Mo at 0.72 Å, 2 Ta at 1.43 Å and 2 Mo at 2.13 Å beneath it as cut"]}, "method": {"name": "r²SCAN on a slab", "program": "dft", "known_error": "In our r²SCAN tests on four faces of Fe and Ni, work functions were 0.25 to 1.0 eV too low, and Fe's mean surface energy matched measurement; other magnets' are untested."}, "notes": ["The slab was started in the crystal's magnetic order, and no other was tried at the face.", "The surface stress is rough: in our test on one face of a metal, it went from 0.8 to 1.9 N/m with the mesh and the thickness.", "The moments are sizes, for each element's outermost atoms, however deep those lie. Each is within a sphere whose radius is about 0.4 of its atom's shortest bond, so a change in that bond at the face changes the value by that alone.", "The cut breaks 26.1 Ta–Mo (2.76 to 2.79 Å), 13.0 Ta–Ta (3.19 to 3.21 Å), 8.7 Mo–Mo (3.21 to 3.24 Å), 8.7 Ta–Mn (2.79 to 2.80 Å) and 4.3 Mo–Mn (3.16 to 3.17 Å) bonds per nm², for the two new faces together.", "The slab's two sides differ, so its energy and stress are their means, and any pair of numbers is in the order of the terminations.", "The slab is bare and stoichiometric. A learned potential (PET-OMat) chose its cut and starting positions, from which r²SCAN relaxed it, with its middle held. A reconstruction may have been missed, and no other thickness was tried.", "The values leave out spin–orbit coupling.", "The remaining notes are on the crystal's structure and ground state.", "r²SCAN can give a metal moments that are too large, or that the real one lacks, and can choose the wrong order."], "structure": {"cell": {"a": 4.527, "b": 6.416, "c": 13.613}, "sites": [["Ta", "4g", 0, 0.2459, 0], ["Ta", "8l", 0, 0.252, 0.3323], ["Mo", "2b", 0, 0.5, 0.5], ["Mo", "4i", 0, 0, 0.1673], ["Mo", "4j", 0.5, 0, 0.3375], ["Mn", "2c", 0.5, 0.5, 0]], "relaxed_in": "r²SCAN", "starting_structure": "a calculated one from the Alexandria database", "slab": {"atoms": 48, "thickness_A": 17.2, "surface_cell": {"a": 6.42, "b": 7.86, "gamma": 114.1}}}, "values": {"mean_surface_energy_J_per_m2": 3.05, "work_function_eV": [4.05, 4.09], "mean_tensile_surface_stress_averaged_over_directions_N_per_m": 2.7, "outer_atoms_move_out_from_slab_middle_A": [{"Mn": -0.01, "Mo": -0.18}, {"Ta": -0.2}], "moment_within_spheres_of_topmost_atoms_μB": [{"Mn": 4.09}, {"Mn": 2.79}], "their_moment_within_spheres_in_the_crystal_μB": [{"Mn": 2.95}, {"Mn": 2.95}]}, "ground_state": {"method": "r²SCAN", "program": "dft", "energy_above_hull_meV_per_atom": 25, "magnetic_order": "antiferromagnetic"}, "notes_on_the_results": {"notes": ["Another cut of this face gives 3.04 J/m²."]}, "run_times": {"this_property": ["The learned potential PET-OMat, first guess at the structure, which DFT may not use (24 atoms): 9 s on 4 vCPUs (AMD EPYC).", "The learned potential PET-OMat, screening and relaxations of candidate slabs, 3 runs (at most 96 atoms): from 71 s (1 face) to 3.7 min (11 faces) on 16 vCPUs (AMD EPYC), summing to 6.3 min.", "r²SCAN relaxation in a fixed cell, 5 runs (spin-polarised, cell with vacuum): from 4.4 min (48 atoms, 20 k-points, 8 steps) to 11 min (48 atoms, 20 k-points, 9 steps) on 16 vCPUs, summing to 38 min.", "r²SCAN single point, 9 runs (spin-polarised): from 76 s (24 atoms, 648 k-points) to 11 min (96 atoms, 36 k-points, cell with vacuum) on 16 vCPUs, summing to 33 min.", "Together these used 21 vCPU-hours.", "These runs were for 5 cuts of its faces together."]}}